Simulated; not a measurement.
{"formula": "C14H15NO7", "space_group": "P2_1", "property": "effective masses", "method": {"name": "r²SCAN+rVV10 without spin–orbit coupling or phonons, as the bare bands' conductivity masses, averaged over each edge's carriers at 300 K", "program": "The DFT code and BoltzTraP2 26.3.1"}, "notes": ["A carrier's mass is the harmonic mean over directions.", "The distance to the next band is the least at one k-point, among the states within 0.1 eV of the edge.", "A density-of-states mass gives the effective density of states at 300 K, and can lie under the conductivity mass where a band isn't parabolic.", "Values are capped at 50 mₑ. A heavier mass is only rough, and the interpolation's noise can make it far too light.", "Coordinates of k are in the reciprocal axes of the conventional cell.", "The remaining notes are on the crystal's structure and ground state.", "In a crystal of molecules, the gap in r²SCAN+rVV10 was typically 35 to 45% narrower than by G₀W₀ in our tests."], "values": {"electron_mass_mₑ": 4.4, "electron_masses_by_direction_mₑ": {"along a": 1.5, "along b": "over 50", "normal to the ab plane": "over 50"}, "electron_density_of_states_mass_mₑ": 8.9, "effective_density_of_conduction_states_at_300_K_per_cm3": 6.6e+20, "conduction_bottom_at": "zone-boundary point k = (0.5, 0, 0)", "distance_to_the_next_conduction_band_eV": 0.0, "hole_mass_mₑ": 26, "hole_masses_by_direction_mₑ": {"along b": 18, "at 25° from [101]": 24, "at 18° from [10−1]": 47}, "hole_density_of_states_mass_mₑ": 12, "effective_density_of_valence_states_at_300_K_per_cm3": 1.1e+21, "valence_top_at": "zone-boundary point k = (0.5, 0, −0.5)", "distance_to_the_next_valence_band_eV": 0.0}, "structure": {"cell": {"a": 4.679, "b": 12.452, "c": 10.842, "beta": 95.41}, "sites": [["C", "2a", 0.0225, 0, 0.0715], ["C", "2a", 0.0201, 0.6889, 0.8696], ["C", "2a", 0.0657, 0.605, 0.3261], ["C", "2a", 0.1137, 0.0874, 0.1462], ["C", "2a", 0.2061, 0.509, 0.0205], ["C", "2a", 0.2419, 0.6962, 0.9609], ["C", "2a", 0.2854, 0.4292, 0.4024], ["C", "2a", 0.3425, 0.0744, 0.2451], ["C", "2a", 0.3346, 0.6085, 0.0339], ["C", "2a", 0.3395, 0.5477, 0.3725], ["C", "2a", 0.3322, 0.4823, 0.6304], ["C", "2a", 0.3598, 0.5992, 0.5877], ["C", "2a", 0.4108, 0.2519, 0.898], ["C", "2a", 0.4014, 0.3993, 0.535], ["H", "2a", 0.0485, 0.257, 0.1879], ["H", "2a", -0.0089, 0.7576, 0.3358], ["H", "2a", 0.0297, 0.061, 0.7552], ["H", "2a", 0.0873, 0.1025, 0.6038], ["H", "2a", 0.0524, 0.413, 0.3936], ["H", "2a", 0.1345, 0.9243, 0.0845], ["H", "2a", 0.1227, 0.4657, 0.6632], ["H", "2a", 0.1541, 0.6421, 0.5777], ["H", "2a", 0.1885, 0.2713, 0.9099], ["H", "2a", 0.2805, 0.4419, 0.0787], ["H", "2a", 0.3988, 0.2905, 0.3258], ["H", "2a", 0.3642, 0.893, 0.4628], ["H", "2a", 0.4122, 0.2394, 0.5568], ["H", "2a", 0.4876, 0.5496, 0.3009], ["H", "2a", 0.4878, 0.2894, 0.8164], ["O", "2a", 0.124, 0.7131, 0.2944], ["O", "2a", 0.2836, 0.2997, 0.569], ["O", "2a", 0.4216, 0.3687, 0.3145], ["O", "2a", 0.4092, 0.7831, 0.993], ["O", "2a", 0.4375, 0.1372, 0.8871], ["O", "2a", 0.456, 0.9751, 0.2626], ["O", "2a", 0.5079, 0.1037, 0.5255], ["N", "2a", 0.4402, 0.1486, 0.3204]], "relaxed_in": "r²SCAN+rVV10", "starting_structure": "a measured one from the Crystallography Open Database"}, "ground_state": {"method": "r²SCAN+rVV10", "program": "dft", "energy_above_hull_meV_per_atom": 275, "magnetic_order": "none"}, "notes_on_the_results": {"notes": ["The conduction band comes within 0.02 eV of its bottom at the zone-boundary point k = (0.5, 0, −0.5) too.", "Electrons, whose edge lies at the zone-boundary point k = (0.5, 0, 0): 1.46 mₑ along a, 240 along b and 1100 normal to the ab plane, with a harmonic mean of 4.35. Their band comes within 0.02 eV of that edge at the zone-boundary point k = (0.5, 0, −0.5), where the gap counts as direct. Their density-of-states mass, with all bands and valleys, is 8.86 mₑ. At the edge's own wavevector, the next band lies 0.01 eV higher. Among the states within 0.1 eV of the edge, that vertical distance falls to zero.", "The remaining notes are on the crystal's structure and ground state.", "Its volume ends 5% smaller than in the measured structure from which it began. The calculation leaves out thermal and zero-point expansion."], "on_the_method": {"known_error": "We have no test on crystals of molecules or on bands as narrow as its electrons' and holes', whose masses depend strongly on the functional, and whose real carriers often hop as small polarons."}}, "run_times": {"this_property": ["r²SCAN+rVV10 single point with band energies, 6 runs (74 atoms, 20 k-points): from 13 s (bands at 1 k-point) to 2.5 min (bands at 320 k-points) on 16 vCPUs, summing to 7.5 min.", "BoltzTraP2, band interpolation and Boltzmann transport (74 atoms, 4 bands, 371 irreducible k-points): 3 s on 4 vCPUs (AMD EPYC).", "Together these used 2.0 vCPU-hours."]}}